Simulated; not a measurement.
{"formula": "DyCr4Al8", "space_group": "I4/mmm", "property": "electric field gradients and quadrupole couplings", "method": {"name": "r²SCAN", "program": "our DFT code", "known_error": "In our tests on 74 crystals, none a known magnet or with a U, 83 quadrupole couplings lay typically 10% from the measured ones, but small ones can be far off, and in four salts with nearly degenerate d orbitals Fe's Mössbauer splittings were mostly 1.6 to 3 times too large."}, "notes": ["The gradients are for atoms at rest. Vzz is the tensor's principal value of largest size. A coupling is the size of eQVzz/h, for the isotope's tabulated quadrupole moment Q (Stone, IAEA, INDC(NDS)-0833, 2021). A site's number counts its element's sites in the structure's order.", "The gradients are those of the magnetic state, whose order, uneven filling of the orbitals or slight distortion can give a site a gradient or an asymmetry that the structure's symmetry forbids. Where it makes a site's atoms differ, the largest is given. An NQR line leaves out the hyperfine field of that order, which would split it.", "In our tests on five metals of lanthanides with 4f in the core, each relaxed in both codes, our DFT code's and VASP's gradients at atoms other than the lanthanide and Pt differed by up to a quarter, and small ones and their asymmetries by more.", "Any hyperfine field from the 4f moments of Dy is left out.", "The remaining notes are on the crystal's structure and ground state.", "Dy is calculated as trivalent, with its 4f electrons held in the core, so their moment and levels are left out. Its PAW file is pslibrary's, regenerated with an added f projector that was set by agreement with VASP.", "r²SCAN can give a metal moments that are too large, or that the real one lacks, and can choose the wrong order."], "caution": "Some of these results are doubtful; see the notes after them.", "structure": {"cell": {"a": 9.006, "c": 5.187}, "sites": [["Dy", "2a", 0, 0, 0], ["Cr", "8f", 0.25, 0.25, 0.25], ["Al", "8i", 0.3485, 0, 0], ["Al", "8j", 0.2747, 0.5, 0]], "relaxed_in": "r²SCAN", "starting_structure": "a calculated one from the Materials Project"}, "values": {"sites": {"Dy": {"Vzz_1e21_V_per_m2": null}, "Cr": {"Vzz_1e21_V_per_m2": -3.19, "asymmetry": 0.23, "isotope": "53Cr", "quadrupole_coupling_size_MHz": 11.6, "highest_NQR_line_MHz": 5.85}, "Al1": {"Vzz_1e21_V_per_m2": 1.89, "asymmetry": 0.59, "Vzz_axis": "along c", "isotope": "27Al", "quadrupole_coupling_size_MHz": 6.7, "highest_NQR_line_MHz": 1.9}, "Al2": {"Vzz_1e21_V_per_m2": 2.82, "asymmetry": 0.73, "Vzz_axis": "at right angles to c", "isotope": "27Al", "quadrupole_coupling_size_MHz": 9.98, "highest_NQR_line_MHz": 2.76}}}, "ground_state": {"method": "r²SCAN", "program": "our DFT code", "energy_above_hull_meV_per_atom": 0, "magnetic_order_without_4f_moments": "antiferromagnetic"}, "notes_on_the_results": {"notes": ["In 10²¹ V/m², Vzz comes out as +9.91 (asymmetry 0.00) at Dy. That isn't given as a value, since the 4f electrons are frozen as a round shell, which leaves out their own gradient.", "By Löwdin's projections, Al1's p orbital along the axis of Vzz holds 0.66 electrons, and the two across it 0.81 each on average; Al2's p orbital along the axis of Vzz holds 0.67 electrons, and the two across it 0.83 each on average. These counts move charge from anions to cations, so they compare only between sites with like neighbours, and to about 0.03 electron. In our tests an imbalance of under 0.2 electron followed the gradient poorly.", "At Cr, a coarser mesh of k-points may change the gradient by up to a quarter, or by 0.04 × 10²¹ V/m² where it is small."]}, "run_times": {"this_property": ["Our DFT code, r²SCAN single point with electric field gradients, 2 runs (26 atoms, spin-polarised): 29 s (128 k-points) and 35 s (250 k-points) on 16 vCPUs (AMD EPYC).", "Our DFT code, r²SCAN single point (26 atoms, 250 k-points, spin-polarised): 50 s on 16 vCPUs (AMD EPYC).", "Together these used 30 vCPU-minutes."]}}